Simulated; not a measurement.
{"formula": "CeTi2O6", "space_group": "C2/c", "property": "orbital make-up of the electronic states", "method": {"name": "r²SCAN, with Löwdin's projections of the states", "program": "our DFT code", "known_error": "In our tests on 61 crystals, our DFT code and VASP agreed within 0.05 eV on a centre and 1 point on a share nine times in ten, but another choice of orbitals often changes a share by 10 to 60% of itself, and typically moves a centre by 0.1 eV, or by 0.3 for an early metal's d and 0.7 for a metal's p."}, "notes": ["Our DFT code projects the states on free atoms' orbitals, made orthogonal by Löwdin's method, and our own script averages over energy, so counts and shares are approximate.", "A shell's centre is the mean energy of the middle 80% of its filled states, over all its element's atoms, and its marks are the means around their 10% and 90% points. Its count includes its share of the bonds, so a formally empty shell has one too.", "What a shell has below the lowest energy that is counted, as in the 2s bands of N, O and F, is left out, so its count can be short.", "Energies are from the valence-band top, and states are counted down to −12 eV. A shell may have gaps between its marks, so its centre is a mean and needn't be a level. Weight in a distant band can pull a mark far out, and the centre too.", "The shares of the highest filled and the lowest empty state are means over any states that are degenerate with them. Those within 0.3 eV can differ, since a flatter band nearby can outweigh that state.", "The rest of the states lies in shells that aren't named, such as most elements' outer s, or in no orbital, as between the atoms. Most metals' empty p shells aren't projected on, so their neighbours' counts and shares take in part of that weight.", "The d shell of Ce is wide enough to take in part of the neighbours' states, so its weight in the filled states can be too high.", "These states are calculated without spin–orbit coupling, which would split Ce 4f.", "The remaining notes are on the crystal's structure and ground state.", "A real form can lie above another if it is made at high pressure or temperature. DFT can also misrank two forms, as r²SCAN puts rutile above anatase, and hcp Co above bcc.", "The gap in r²SCAN is typically 20 to 30% too narrow, by our tests."], "caution": "The crystal's structure or ground state is in some doubt; see the notes after the results.", "values": {"filled_shells": {"Ce 5d": {"electrons_per_atom": 1.3, "centre_eV": -2.9, "lower_mark_eV": -4.0, "upper_mark_eV": -0.9}, "Ce 4f": {"electrons_per_atom": 0.8, "centre_eV": -1.39, "lower_mark_eV": -3.0, "upper_mark_eV": -0.3}, "Ti 3d": {"electrons_per_atom": 1.9, "centre_eV": -2.88, "lower_mark_eV": -3.9, "upper_mark_eV": -1.1}, "O 2p": {"electrons_per_atom": 4.8, "centre_eV": -1.96, "lower_mark_eV": -3.7, "upper_mark_eV": -0.4}}, "shares_within_0.3_eV_of_the_valence_band_top_percent": {"O 2p": 91, "Ce 4f": 4, "Ti 3d": 2, "Ce 5d": 1, "the rest": 2}, "shares_within_0.3_eV_of_the_conduction_band_bottom_percent": {"Ce 4f": 95, "O 2p": 3, "Ti 3d": 2, "the rest": 1}, "shares_of_the_highest_filled_state_percent": {"O 2p": 93, "Ce 4f": 3, "Ti 3d": 1, "Ce 5d": 1, "the rest": 2}, "shares_of_the_lowest_empty_state_percent": {"Ce 4f": 98, "Ti 3d": 1, "O 2p": 1}}, "structure": {"cell": {"a": 10.556, "b": 8.559, "c": 5.164, "beta": 114.81}, "sites": [["Ce", "4e", 0, 0.1873, 0.25], ["Ti", "8f", 0.2283, 0.4188, 0.9386], ["O", "8f", 0.1358, 0.4112, 0.5344], ["O", "8f", 0.1376, 0.0469, 0.6439], ["O", "8f", 0.1389, 0.2548, 0.04]], "relaxed_in": "r²SCAN", "starting_structure": "a calculated one from the Materials Project"}, "ground_state": {"method": "r²SCAN", "program": "our DFT code", "energy_above_hull_meV_per_atom": 40, "magnetic_order": "none"}, "notes_on_the_results": {"notes": ["The remaining notes are on the crystal's structure and ground state.", "Another structure of this formula, one from the Materials Project in space group C2/m, lies 35 meV per atom below the crystal."]}, "run_times": {"this_property": ["Our DFT code, r²SCAN single point with density of states (18 atoms, 96 k-points, 972-point k-mesh for the density of states): 34 s on 16 vCPUs (AMD EPYC)."]}}